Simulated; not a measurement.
{"formula": "ThNF", "space_group": "R-3m", "property": "lattice thermal conductivity", "of": {"temperature_K": 300}, "method": {"name": "the phonons' Boltzmann equation with three-phonon, four-phonon and isotope scattering, and wave-like tunnelling between branches, on forces from r²SCAN", "program": "The DFT code, phono3py 4.13 and FourPhonon 1.3, with our own scripts for the force constants", "known_error": "In our test of r²SCAN near 300 K on 44 crystals that are bonded in three dimensions, it lay typically 13% above single crystals' measured values and 50% above polycrystals', and one in ten was off by a factor of 2."}, "notes": ["The crystal is taken as perfectly ordered, and any mixing of its elements on one kind of site, as in a solid solution, would usually lower the conductivity, and greatly if their masses differ widely.", "The conductivity is a mean over directions, for the perfect lattice as it is at 0 K, whether or not that survives to this temperature.", "The force constants were fitted to the forces in 124 randomly displaced supercells, with Born charges found by perturbation theory with r²SCAN.", "The strongest bonds set the cubic forces' share, which says little of a loosely held atom.", "The carriers' medians are weighted by the heat that each mode carries, and that of the free path needn't be the product of the other two. These medians follow whichever modes still carry the heat, so more scattering can raise them.", "The carriers' speed along a direction is only its part that way, and the figures that name no direction are of the mean.", "Branches are counted from the lowest at each wavevector.", "The phonons' mesh has 2,025 wavevectors, and a listed mode's share of the heat is that of all its equivalent wavevectors together. The modes nearest Γ also stand for the longer waves that the mesh misses, so their shares, and those of the lowest frequencies, depend on the mesh.", "Tunnelling between branches is in the conductivity, and is left out of the shares of the heat and of the medians.", "The grains' walls are taken to scatter every phonon. The values by axis within one grain have the bulk crystal's tunnelling.", "Wavevectors q are in the reciprocal axes of the conventional cell.", "The vibrations are calculated without spin–orbit coupling, which can shift them with such heavy atoms.", "The remaining notes are on the crystal's structure and ground state.", "The gap in r²SCAN is typically 20 to 30% too narrow, by our tests."], "values": {"conductivity_W_per_m_K": 8.4, "conductivity_by_axis_W_per_m_K": {"a": 10, "b": 10, "c": 4.7}, "isotopically_pure_conductivity_W_per_m_K": 8.5, "conductivity_in_100_nm_grains_W_per_m_K": 5.3, "conductivity_by_axis_within_one_100_nm_grain_W_per_m_K": {"a": 6.6, "b": 6.6, "c": 2.9}, "frequency_below_which_heat_is_carried_in_100_nm_grains_cm-1": {"50%": 88, "90%": 229}, "percent_of_heat_by_the_lowest_three_branches_in_100_nm_grains": 63, "lattice_thermal_diffusivity_mm2_per_s": 3.8, "isochoric_heat_capacity_MJ_per_m3_K": 2.21, "heat_carriers": {"median_free_path_nm": 37, "median_speed_km_per_s": 2.5, "median_lifetime_ps": 14, "percent_of_heat_capacity_that_carries_half_the_heat": 1.5}, "heat_carriers_along_the_best_direction": {"median_speed_km_per_s": 2.0, "median_lifetime_ps": 13, "percent_of_heat_capacity_that_carries_half_the_heat": 1.1}, "heat_carriers_along_the_worst_direction": {"median_speed_km_per_s": 1.7, "median_lifetime_ps": 26, "percent_of_heat_capacity_that_carries_half_the_heat": 0.45}, "frequency_below_which_heat_is_carried_cm-1": {"50%": 59, "90%": 162}, "percent_of_heat_by_frequency_cm-1": {"0 to 50": 43, "50 to 100": 27, "100 to 150": 18, "150 to 200": 4, "200 to 250": 2, "250 to 300": 1, "over 300": 4}, "percent_of_heat_by_branch": {"1": 25, "2": 25, "3": 24, "4": 7, "5": 9, "6": 2, "7 to 18": 8}, "modes_that_carry_the_most_heat": [{"branch": 3, "at": "q = (1/15, 0, 0)", "equivalent_wavevectors": 6, "frequency_cm-1": 33, "speed_km_per_s": 5.1, "lifetime_ps": 100, "percent_of_heat": 7.6}, {"branch": 1, "at": "q = (1/15, 0, 0)", "equivalent_wavevectors": 6, "frequency_cm-1": 17, "speed_km_per_s": 2.7, "lifetime_ps": 200, "percent_of_heat": 4.2}, {"branch": 3, "at": "q = (1/15, 0, 1/3)", "equivalent_wavevectors": 6, "frequency_cm-1": 43, "speed_km_per_s": 4.9, "lifetime_ps": 43, "percent_of_heat": 2.5}, {"branch": 2, "at": "q = (1/15, 0, 0)", "equivalent_wavevectors": 6, "frequency_cm-1": 17, "speed_km_per_s": 2.8, "lifetime_ps": 76, "percent_of_heat": 1.7}, {"branch": 3, "at": "q = (0, 1/15, 1/3)", "equivalent_wavevectors": 6, "frequency_cm-1": 40, "speed_km_per_s": 4.5, "lifetime_ps": 32, "percent_of_heat": 1.6}, {"branch": 1, "at": "q = (0, 1/15, 1/3)", "equivalent_wavevectors": 6, "frequency_cm-1": 23, "speed_km_per_s": 2.7, "lifetime_ps": 88, "percent_of_heat": 1.6}, {"branch": 2, "at": "q = (1/15, 1/15, 1/3)", "equivalent_wavevectors": 12, "frequency_cm-1": 34, "speed_km_per_s": 2.7, "lifetime_ps": 50, "percent_of_heat": 1.4}, {"branch": 2, "at": "q = (0, 1/15, 1/3)", "equivalent_wavevectors": 6, "frequency_cm-1": 24, "speed_km_per_s": 2.7, "lifetime_ps": 78, "percent_of_heat": 1.4}], "heat_capacity_weighted_anharmonic_linewidth_percent_of_frequency": 1.6, "cubic_forces_at_classical_thermal_displacements_percent_of_harmonic": 12, "four_phonon_percent_of_heat_carrying_phonons_scattering": 4, "tunnelling_percent_of_conductivity": 2}, "structure": {"cell": {"a": 4.008, "c": 20.323}, "sites": [["Th", "6c", 0, 0, 0.2387], ["N", "6c", 0, 0, 0.1223], ["F", "6c", 0, 0, 0.3681]], "relaxed_in": "r²SCAN", "starting_structure": "a calculated one from the Materials Project"}, "ground_state": {"method": "r²SCAN", "program": "dft", "energy_above_hull_meV_per_atom": 0, "magnetic_order": "none"}, "notes_on_the_results": {"notes": ["The conductivity would be 5% higher without four-phonon scattering, and unchanged in the relaxation-time approximation.", "Our own correction for the longest sound waves, which phono3py's mesh samples poorly, gives 11% of the conductivity.", "By the fitted force constants, the lowest optical mode at Γ is 99 cm⁻¹, moving the atoms mostly perpendicular to c, with 99% of its kinetic energy on Th; and the lowest mode of the waves that double the cell, at q = (0, 0, 3/2), is 46 cm⁻¹, moving the atoms mostly perpendicular to c, with 93% of its kinetic energy on Th.", "A separate calculation of its harmonic spectrum, by frozen waves, found no imaginary mode at its own wavevectors."]}, "run_times": {"this_property": ["Drawing of randomly displaced supercells: 1 s on 4 vCPUs (Intel Xeon).", "r²SCAN single point, 128 runs: from 7 s (18 atoms, 2×2×2 k-mesh) to 31 s (30 atoms, 15 k-points) on 4 vCPUs (AMD EPYC), summing to 31 min.", "r²SCAN DFPT permittivity and Born charges with their ground state (6 atoms, 196 k-points, further k-points of its own for the field's response): 18 s on 4 vCPUs (AMD EPYC).", "phono3py and FourPhonon, phonon Boltzmann transport with three-phonon scattering and randomly sampled four-phonon processes, after a fit of force constants to given forces (6 atoms, 2,025 three-phonon q-points): 2.9 min on 16 vCPUs (Intel Xeon).", "Together these used 2.8 vCPU-hours."]}}